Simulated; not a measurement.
{"formula": "Sr3MgGeN4", "space_group": "Pnna", "property": "vacancy", "of": {"defect": "Mg vacancy", "charge": 0}, "method": {"name": "r²SCAN supercell, relaxed in a fixed cell", "program": "dft", "known_error": "In 25 pure metals the vacancy's energy was 0.3 eV from the measured one on average and up to 1.1 eV off, and five vacancies other than O's in compounds with a gap were 0.2 to 1.1 eV too low; no alloy or metallic compound was checked, and of magnetic compounds only two oxides, whose O vacancies were 0.3 and 0.9 eV too high."}, "notes": ["It is in a supercell of 72 atoms that repeats every 11.3 Å.", "In the compound the chemical potential of Mg is at most its element's, and wherever it is lower, the vacancy costs less by as much.", "Only the neutral defect was calculated, though in a crystal with a gap a charged one may cost less.", "The remaining notes are on the crystal's structure and ground state.", "The gap in r²SCAN is typically 20 to 30% too narrow, by our tests."], "caution": "Some of these results are doubtful; see the notes after them.", "structure": {"cell": {"a": 5.94, "b": 10.328, "c": 9.613}, "sites": [["Sr", "4c", 0.25, 0, 0.0925], ["Sr", "8e", 0.1127, 0.1532, 0.4094], ["Mg", "4d", 0.6576, 0.25, 0.25], ["Ge", "4c", 0.25, 0, 0.7681], ["N", "8e", 0.0152, 0.0839, 0.6641], ["N", "8e", 0.1175, 0.6364, 0.6284]], "relaxed_in": "r²SCAN", "starting_structure": "a measured one from the Crystallography Open Database"}, "values": {"formation_energy_with_its_atom_put_in_its_element_eV": 5.29, "the_same_with_no_atom_moved_eV": 5.68, "element_as": "hcp Mg (space group P6_3/mmc)", "change_of_net_moment_muB": 2.0}, "ground_state": {"method": "r²SCAN", "program": "dft", "energy_above_hull_meV_per_atom": 0, "magnetic_order": "none"}, "notes_on_the_results": {"notes": ["Relaxing moves the nearest atoms: 4 N by 0.11 Å outwards on average.", "The crystal's gap in r²SCAN is 1.98 eV, and the vacancy leaves 2.0 empty states in it, about 0.6 eV above the valence band.", "Many real oxides, nitrides and halides trap a hole on one or two anions beside a cation's vacancy, and a functional without exact exchange tends to spread it. So such a vacancy's empty levels may lie much deeper in the gap, and nothing here shows that it is a shallow acceptor.", "A learned potential (PET-OMat) gave DFT its first guess. It also pushed the atoms around this vacancy to look for other minima, and the lowest that it reached in that way led DFT to the same energy as another starting structure. Four further starting structures for DFT had a new bond between two of the vacancy's anions. Those gave no clearly lower form. Also relaxed: the same site from a starting structure with bonded anions, 0.09 eV higher (its largest move is N's 2.96 Å, its shortest new contact is N–N at 1.25 Å and its highest filled level lies about 0.8 eV above the valence band); the same site from a starting structure with bonded anions, 0.32 eV higher (its largest move is N's 1.54 Å, its shortest new contact is N–N at 1.18 Å and its highest filled level lies about 0.7 eV above the valence band); the same site from a starting structure with bonded anions, 0.41 eV higher (its largest move is N's 0.92 Å, its shortest new contact is N–N at 1.58 Å and its highest filled level lies about 0.4 eV above the valence band); the same site from a starting structure with bonded anions, 1.33 eV higher."]}, "run_times": {"this_property": ["The learned potential PET-OMat, relaxations of a supercell with a vacancy (71 atoms, 1 defect position): 45 s on 16 vCPUs (AMD EPYC).", "r²SCAN relaxation in a fixed cell, 9 runs (4 k-points): from 17 s (71 atoms, 10 steps) to 2.0 min (71 atoms, spin-polarised, 7 steps) on 16 vCPUs, summing to 7.8 min.", "r²SCAN single point, 18 runs (71 atoms, spin-polarised): from 13 s (4 k-points) to 2.4 min (16 k-points) on 16 vCPUs, summing to 12 min.", "r²SCAN single point, 2 runs (36 atoms): 21 s (8 k-points) and 38 s (32 k-points) on 4 vCPUs (Intel Xeon).", "Together these used 5.6 vCPU-hours.", "Its runs, timed or not, include those on the perfect crystal, but not any shared ones behind its element's energy."]}}